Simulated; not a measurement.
{"formula": "Hf3RhSi3", "space_group": "Cmcm", "property": "optical response and colour of a metal", "method": {"name": "r²SCAN", "program": "dft", "known_error": "In our tests on 21 metals, its reflectance near 633 nm missed the measured one by 4 percentage points in the median, but by 19 to 28 in copper, TiN and AuAl₂, and in an earlier test by 38 in VN."}, "notes": ["The spectrum is that of independent particles, without local fields or spin–orbit coupling. The free electrons' damping isn't calculated, but taken as 0.1 eV. The transitions between bands are smeared by 0.1 eV, and their lifetimes, which would smooth peaks and dips, are left out.", "A reflectance is a flat surface's at normal incidence, and the colour is that of its mirror reflection in daylight. They and ε are means over polarisations. The film is free-standing and has that mean ε, and the sunlight is AM1.5G. The sphere is far smaller than the wavelength, and a value for a range is a mean over photon energy.", "The lowest plasmon is taken as the first energy at which ε₁ rises through zero with an ε₂ under 2, or under 5 if that zero is sharp. The strongest peak of energy loss can lie far higher. Over 8 eV ε₁ often grazes zero, so the plasmon can be many eV wide, and another zero could have counted. Its energy hasn't been tested against measurement."], "structure": {"cell": {"a": 3.771, "b": 9.728, "c": 12.527}, "sites": [["Hf", "4c", 0, 0.0032, 0.25], ["Hf", "8f", 0, 0.2907, 0.1018], ["Rh", "4a", 0, 0, 0], ["Si", "4c", 0, 0.7251, 0.25], ["Si", "8f", 0, 0.4205, 0.5966]], "relaxed_in": "r²SCAN", "starting_structure": "a calculated one from the Alexandria database"}, "values": {"unscreened_plasma_energy_of_free_electrons_eV": 2.79, "least_unscreened_plasma_energy_over_polarisations_eV": 2.13, "polarisation_of_plasmon_and_onset": "along a", "lowest_plasmon_eV": 19.25, "interband_onset_eV": null, "reflectance_percent": {"450 nm": 47, "550 nm": 48, "633 nm": 49, "650 nm": 49}, "permittivity_at_633_nm": {"ε1": 2.8, "ε2": 17}, "interband_ε2": {"0.5 eV": 47, "0.75 eV": 55, "1 eV": 41, "1.25 eV": 34, "1.5 eV": 26, "2 eV": 17, "3 eV": 13, "5 eV": 10}, "colour_CIELAB": {"L*": 75, "a*": -1, "b*": 1, "C*": 2}, "sunlight_absorbed_by_an_opaque_piece_percent": 45, "daylight_through_a_10_nm_film_percent": 26, "width_of_hyperbolic_range_eV": 0.0, "absorption_of_a_small_sphere_in_water_um2_per_um3": {"400 to 700 nm": 15, "700 to 1350 nm": 5.1}, "mean_interband_ε2_from_800_to_2500_nm": 41}, "ground_state": {"method": "r²SCAN", "program": "dft", "energy_above_hull_meV_per_atom": 0, "magnetic_order": "none"}, "notes_on_the_results": {"notes": ["The free electrons' plasma energy is 2.79 eV (3.7 along a, 2.3 along b and 2.1 along c). The plasmon is given for light polarised along a, where the crystal conducts best. That polarisation's ε₁ first rises through zero at 0.60 eV, but with an ε₂ of 55 that is too damped to count as a plasmon. The lowest zero that is sharp, or has little loss, is the plasmon at 19.25 eV.", "Up to 8 eV, the mean ε₂ of the transitions between bands has a local peak of 57 at 0.7 eV. For light polarised along a, the ε₂ of the transitions between bands is already over 1 at 0.3 eV, the lowest energy that is looked at, so no onset is given. A clear window, in which it stays under 1 just above the plasmon, is looked for only where the plasmon lies under 5 eV.", "At 633 nm, by axis, ε is −1.7 + 19i along a, 2.4 + 12i along b and 7.8 + 19i along c. Depending on the polarisation, it reflects 54% along a, 43% along b and 49% along c, a contrast of 12 points by the unrounded values.", "The absorption of a small sphere of it in water has no strong, clear peak between 0.5 and 5 eV, but rises to 41 μm² per μm³ by 5 eV. The sphere's plasmon needs ε₁ near −3.5 and a small ε₂.", "From 1.08 eV to 2.02 eV, ε₁ is negative for one polarisation and positive for another, and that is the widest of several such stretches. But to count as hyperbolic it has to be larger in size than ε₂ in both, and no such range is 0.05 eV wide. Within that stretch it comes nearest at 1.68 eV, where ε is −3.5 + 28i along a, −3.8 + 15i along b and 4.9 + 20i along c."]}, "run_times": {"this_property": ["r²SCAN single point with independent-particle optics (14 atoms, 288 k-points, 144-point k-mesh for the optics, 218 bands, k·p interpolation between the k-points): 3.5 min on 4 vCPUs (AMD EPYC)."]}}